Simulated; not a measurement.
{"subject": "Diffusion of C as an interstitial, or on a site beside an interstitial Si atom, at charge 0, along the Σ5 (310)[001] symmetric tilt boundary of Si (diamond)", "series": ["Interstitials diffusing along the Σ5 (310)[001] symmetric tilt boundary of Si (diamond), in which the moving element or its charge changes", "Diffusion of C as an interstitial, or on a site beside an interstitial Si atom, at charge 0, along grain boundaries of Si (diamond), in which the boundary changes"], "method": "Plane-wave PAW r²SCAN, at a cutoff of 390 eV, with no spin–orbit coupling, zero-point energy, tunnelling or entropy. The periodic cell has 144 sites and one defect, 10.2 Å from its images. Its size is fixed, as are the atoms at its second boundary, 15.6 Å away. The perfect crystal's cell has 216 sites, and meshes that are about as dense. A learned potential proposed the defect's forms and the hops between them, some of several atoms at once, within about 4.5 Å of the boundary. An optimiser of ours then relaxed on r²SCAN's forces the forms that might be lowest, and the forms and saddles of the lowest routes, aiming at 0.03 eV/Å, on 6 k-points and with a Gaussian smearing of 0.01 eV. Those runs had no spin. For some lesser hop it found only a path that stays under the route's top, and no saddle. Hops in which atoms pass from site to site in a ring round the cell were left out. Each relaxed hop was traced from end to end, in steps that move no atom by more than about 0.7 Å, so a short one may have no points but its ends and its top. No frequencies were calculated. Each energy is a single point on 6 k-points, with a search for lower electronic states, extrapolated from a smearing of 0.01 eV. In the hybrids that search is the program's lighter one. The other methods are such single points on r²SCAN's deciding structures, on 6 k-points, scaled to their own volume of Si: HSE06 (390 eV, lengths × 0.999), DD-PBE0 (390 eV, lengths × 1.0024) and PBEsol (390 eV, lengths × 0.9978). Lengths, charges and moments are r²SCAN's. DD-PBE0 is a dielectric-dependent hybrid, whose share of exact exchange, 0.085, is one over r²SCAN's electronic permittivity of the host. Levels are means over the k-points, counted from the perfect crystal's valence edge. One with little share near the defect is the host's. A route is a chain of hops that carries C on without end, at least partly along the named direction, and its migration barrier is its highest point over that defect's lowest form. A guest and its vacancy or extra atom travel together, within about half the cell's width, so routes on which they part are left out. Each migration barrier counts from the lowest state in its own cell, so where the boundary binds the mover it can have a higher one than the crystal and still carry more.", "known_errors": "In random cases with a gap, a second search, twice as hard and on another potential, changed the easiest direction's value by 0.14 eV on average (10% of the mean value), and by over 0.1 eV in 2 of 12, and the other direction's by 0.05 eV on average (3% of the mean value), and by over 0.1 eV in 1 of 10. In tests, mostly of metals' grain boundaries, a new search in a cell of about twice the area changed the easiest direction's value by 0.15 eV on average (8% of the mean value), and by over 0.1 eV in 7 of 12, and the other direction's by 0.13 eV on average (6% of the mean value), and by over 0.1 eV in 3 of 11. One ordered boundary or interface at 0 K isn't a real one, which is more disordered and has many routes.", "lab_check": "Too few measurements could be compared to pass or fail our migration barriers in semiconductors. The mean error of r²SCAN was 1.39 eV for 5 activation energies of guests in polycrystalline Si, two of them of one guest (51% of their size, with 4 of ours too low). A dopant's measured one includes the cost of forming the defect that carries it, which a migration barrier doesn't. Counted instead from the dopant on its site, as we did only afterwards, As's two values are 30 and 33% too low.", "clean_boundary": {"method": "r²SCAN", "crystal": "diamond", "sigma": 5, "disorientation_deg": 36.87, "energy_J_m2": 0.403, "excess_volume_A": 0.14, "work_of_separation_J_m2": 2.89, "roomiest_hole_radius_A": 2.53, "roomiest_hole_radius_in_the_bulk_A": 2.36, "repeat_in_coincidence_cells": 1, "found_by": "A search of 964 trials on interatomic potentials, ranked by the learned PET-MAD, varied the grains' slide, the boundary's number of atoms and its repeat, at the crystal's composition. r²SCAN relaxed the lowest candidates, and this is the lowest of those that ended soundly, or the simplest that ties with it."}, "gap_of_the_perfect_crystal_eV": {"r²SCAN": 0.77, "HSE06": 1.14, "DD-PBE0": 0.99, "PBEsol": 0.47}, "in_the_perfect_crystal": [{"defect": "C as an interstitial, or on a site beside an interstitial Si atom", "searched": {"PET-MAD": {"starts": 89, "forms": 9, "paths": 73}, "r²SCAN": {"forms": 1, "paths": 1}}, "forms": [{"form": "A", "C": {"neighbours_A": {"Si": [1.73, 1.81, 1.81]}, "next_atom_beyond_those_A": 3.27, "Voronoi_volume_A3": 15.1, "from_the_nearest_Si_site_A": 1.08, "Bader_charge_e": -2.74}, "levels": {"r²SCAN": {"highest_filled": {"eV": 0.15, "share_near_the_defect": 0.43}, "lowest_empty": {"eV": 0.71, "share_near_the_defect": 0.34}}, "HSE06": {"highest_filled": {"eV": 0.17, "share_near_the_defect": 0.43}, "lowest_empty": {"eV": 1.09, "share_near_the_defect": 0.32}}}, "over_the_lowest_form_eV": {"r²SCAN": 0.0}}], "main_hops": [{"hop": 1, "between_forms": ["A", "A"], "atoms_that_move_A": [["C", 1.41], ["Si", 0.83], ["Si", 0.83]], "C_at_the_top": {"neighbours_A": {"Si": [1.86, 1.86, 2.05, 2.05]}, "next_atom_beyond_those_A": 3.03, "Voronoi_volume_A3": 13.6}, "levels": {"r²SCAN": {"highest_filled": {"eV": -0.03, "share_near_the_defect": 0.28}, "lowest_empty": {"eV": 0.8, "share_near_the_defect": 0.36}}, "HSE06": {"highest_filled": {"eV": 0.06, "share_near_the_defect": 0.35}, "lowest_empty": {"eV": 1.16, "share_near_the_defect": 0.36}}}, "top_over_its_two_ends_eV": {"r²SCAN": [0.66, 0.66]}, "top_over_the_lowest_form_eV": {"r²SCAN": 0.66}}], "lowest_route_in_any_direction": {"hops_in_a_repeat": 4, "repeat_A": 3.85, "highest_hop": 1, "migration_barrier_eV": {"r²SCAN": 0.66, "HSE06": 0.74, "DD-PBE0": 0.62, "PBEsol": 0.45}}}], "at_the_boundary": [{"defect": "C as an interstitial, or on a site beside an interstitial Si atom", "searched": {"PET-MAD": {"starts": 211, "forms": 130, "paths": 607}, "r²SCAN": {"forms": 15, "paths": 15, "further_tops_looked_at": 13}}, "forms": [{"form": "A", "C": {"height_A": 0.0, "neighbours_A": {"Si": [1.78, 1.82, 1.82]}, "next_atom_beyond_those_A": 3.22, "Voronoi_volume_A3": 16.7, "from_the_nearest_Si_site_A": 1.04}, "host_atoms_well_off_their_sites": 1, "levels": {"r²SCAN": {"highest_filled": {"eV": 0.04, "share_near_the_defect": 0.41}, "lowest_empty": {"eV": 0.94, "share_near_the_defect": 0.25}}, "HSE06": {"highest_filled": {"eV": 0.06, "share_near_the_defect": 0.41}, "lowest_empty": {"eV": 1.32, "share_near_the_defect": 0.23}}}, "over_the_lowest_form_eV": {"r²SCAN": 0.0}}, {"form": "B", "C": {"height_A": 0.94, "neighbours_A": {"Si": [1.75, 1.83, 1.83]}, "next_atom_beyond_those_A": 3.27, "Voronoi_volume_A3": 15.5, "from_the_nearest_Si_site_A": 1.13}, "levels": {"r²SCAN": {"highest_filled": {"eV": 0.05, "share_near_the_defect": 0.4}, "lowest_empty": {"eV": 0.62, "share_near_the_defect": 0.4}}}, "over_the_lowest_form_eV": {"r²SCAN": 0.33}}, {"form": "C", "C": {"height_A": 0.08, "neighbours_A": {"Si": [1.75, 1.8, 1.8]}, "next_atom_beyond_those_A": 3.12, "Voronoi_volume_A3": 15.9, "from_the_nearest_Si_site_A": 1.21}, "levels": {"r²SCAN": {"highest_filled": {"eV": 0.12, "share_near_the_defect": 0.49}, "lowest_empty": {"eV": 0.83, "share_near_the_defect": 0.37}}}, "over_the_lowest_form_eV": {"r²SCAN": 0.44}}, {"form": "D", "C": {"height_A": 0.63, "neighbours_A": {"Si": [1.73, 1.81, 1.85]}, "next_atom_beyond_those_A": 3.05, "Voronoi_volume_A3": 15.4, "from_the_nearest_Si_site_A": 1.03}, "levels": {"r²SCAN": {"highest_filled": {"eV": 0.09, "share_near_the_defect": 0.46}, "lowest_empty": {"eV": 0.72, "share_near_the_defect": 0.4}}}, "over_the_lowest_form_eV": {"r²SCAN": 0.54}}, {"form": "E", "C": {"height_A": 0.97, "neighbours_A": {"Si": [1.88, 1.95, 1.97, 2.02]}, "next_atom_beyond_those_A": 3.11, "Voronoi_volume_A3": 13.2, "from_the_nearest_Si_site_A": 0.64}, "Si_atom_farthest_off_a_site": {"height_A": 0.86, "neighbours_A": {"C": [1.88]}, "next_atom_beyond_those_A": 2.31, "Voronoi_volume_A3": 19.5, "from_the_nearest_Si_site_A": 1.43}, "C_to_that_A": 1.88, "host_atoms_well_off_their_sites": 1, "levels": {"r²SCAN": {"highest_filled": {"eV": 0.01, "share_near_the_defect": 0.51}, "lowest_empty": {"eV": 0.88, "share_near_the_defect": 0.42}}}, "over_the_lowest_form_eV": {"r²SCAN": 0.89}}], "main_hops": [{"hop": 1, "between_forms": ["one that isn't listed", "one that isn't listed"], "atoms_that_move_A": [["Si", 0.96]], "Si_at_the_top": {"height_A": 0.28, "neighbours_A": {"C": [1.82]}, "next_atom_beyond_those_A": 2.33, "Voronoi_volume_A3": 19.9, "Bader_charge_e": 0.64, "moment_muB": -0.28}, "levels": {"r²SCAN": {"highest_filled": {"eV": -0.04, "share_near_the_defect": 0.46}, "lowest_empty": {"eV": 0.62, "share_near_the_defect": 0.47}}}, "top_over_the_lowest_form_eV": {"r²SCAN": 0.9}}, {"hop": 2, "between_forms": ["E", "B"], "atoms_that_move_A": [["C", 1.09], ["Si", 0.88]], "C_at_the_top": {"height_A": 1.0, "neighbours_A": {"Si": [1.83, 1.9, 1.91]}, "next_atom_beyond_those_A": 2.43, "Voronoi_volume_A3": 14.5}, "levels": {"r²SCAN": {"highest_filled": {"eV": 0.1, "share_near_the_defect": 0.49}, "lowest_empty": {"eV": 0.88, "share_near_the_defect": 0.43}}}, "top_over_its_two_ends_eV": {"r²SCAN": [0.13, 0.69]}, "top_over_the_lowest_form_eV": {"r²SCAN": 1.02}}, {"hop": 3, "between_forms": ["one that isn't listed", "one that isn't listed"], "atoms_that_move_A": [["Si", 1.34]], "Si_at_the_top": {"height_A": 2.29, "neighbours_A": {"C": [1.85]}, "next_atom_beyond_those_A": 2.29, "Voronoi_volume_A3": 18.0, "moment_muB": -0.03}, "levels": {"r²SCAN": {"highest_filled": {"eV": 0.13, "share_near_the_defect": 0.56}, "lowest_empty": {"eV": 0.77, "share_near_the_defect": 0.51}}}, "top_over_the_lowest_form_eV": {"r²SCAN": 1.1}}, {"hop": 4, "between_forms": ["one that isn't listed", "one that isn't listed"], "atoms_that_move_A": [["Si", 1.64]], "Si_at_the_top": {"height_A": 1.56, "neighbours_A": {"C": [1.85]}, "next_atom_beyond_those_A": 2.28, "Voronoi_volume_A3": 18.4, "moment_muB": -0.02}, "levels": {"r²SCAN": {"highest_filled": {"eV": 0.07, "share_near_the_defect": 0.57}, "lowest_empty": {"eV": 0.76, "share_near_the_defect": 0.54}}, "HSE06": {"highest_filled": {"eV": 0.18, "share_near_the_defect": 0.6}, "lowest_empty": {"eV": 1.08, "share_near_the_defect": 0.56}}}, "top_over_the_lowest_form_eV": {"r²SCAN": 1.11}}, {"hop": 5, "between_forms": ["D", "E"], "atoms_that_move_A": [["Si", 1.7], ["C", 0.82]], "C_at_the_top": {"height_A": 0.94, "neighbours_A": {"Si": [1.87, 1.96, 1.98, 2.04]}, "next_atom_beyond_those_A": 3.15, "Voronoi_volume_A3": 12.6}, "levels": {"r²SCAN": {"highest_filled": {"eV": 0.03, "share_near_the_defect": 0.51}, "lowest_empty": {"eV": 0.67, "share_near_the_defect": 0.57}}, "HSE06": {"highest_filled": {"eV": 0.07, "share_near_the_defect": 0.52}, "lowest_empty": {"eV": 1.06, "share_near_the_defect": 0.56}}}, "top_over_its_two_ends_eV": {"r²SCAN": [0.61, 0.25]}, "top_over_the_lowest_form_eV": {"r²SCAN": 1.15}}, {"hop": 6, "between_forms": ["D", "C"], "atoms_that_move_A": [["C", 1.64], ["Si", 0.82]], "C_at_the_top": {"height_A": 0.2, "neighbours_A": {"Si": [1.81, 1.86, 2.03, 2.12]}, "next_atom_beyond_those_A": 3.16, "Voronoi_volume_A3": 14.1}, "levels": {"r²SCAN": {"highest_filled": {"eV": -0.01, "share_near_the_defect": 0.44}, "lowest_empty": {"eV": 0.84, "share_near_the_defect": 0.44}}, "HSE06": {"highest_filled": {"eV": 0.11, "share_near_the_defect": 0.46}, "lowest_empty": {"eV": 1.19, "share_near_the_defect": 0.44}}}, "top_over_its_two_ends_eV": {"r²SCAN": [0.65, 0.76]}, "top_over_the_lowest_form_eV": {"r²SCAN": 1.19}}], "lowest_route_along_[001]": {"hops_in_a_repeat": 14, "repeat_A": {"[001]": 5.44, "[1-30]": 0.0}, "highest_hop": 5, "migration_barrier_eV": {"r²SCAN": 1.15, "HSE06": 1.01, "DD-PBE0": 0.96, "PBEsol": 0.75}}, "lowest_route_along_[1-30]": {"hops_in_a_repeat": 8, "repeat_A": {"[001]": 0.0, "[1-30]": 8.61}, "highest_hop": 6, "migration_barrier_eV": {"r²SCAN": 1.19, "HSE06": 1.25, "DD-PBE0": 1.12, "PBEsol": 0.99}}}], "result": {"in the perfect crystal": {"migration_barrier_eV": {"r²SCAN": 0.66, "HSE06": 0.74, "DD-PBE0": 0.62, "PBEsol": 0.45}}, "along [001]": {"migration_barrier_eV": {"r²SCAN": 1.15, "HSE06": 1.01, "DD-PBE0": 0.96, "PBEsol": 0.75}}, "along [1-30]": {"migration_barrier_eV": {"r²SCAN": 1.19, "HSE06": 1.25, "DD-PBE0": 1.12, "PBEsol": 0.99}}, "segregation_energy_eV_negative_if_bound": {"r²SCAN": -0.94, "HSE06": -0.92, "DD-PBE0": -0.87, "PBEsol": -0.81}, "easiest_top_over_the_lowest_state_in_the_perfect_crystal_eV": {"r²SCAN": 0.21, "HSE06": 0.1, "DD-PBE0": 0.09, "PBEsol": -0.06}, "easiest_direction_less_the_perfect_crystal_eV": {"r²SCAN": 0.49, "HSE06": 0.28, "DD-PBE0": 0.34, "PBEsol": 0.31}, "agreement": "The methods agree on the sign. In r²SCAN, HSE06, DD-PBE0 and PBEsol the migration barrier is higher along the boundary. They span 0.21 eV, or 43% of the largest.", "with_the_segregation_energy_counted": {"about": "That difference plus the segregation energy is the change in the activation energy of the flux that this defect carries, while it's dilute and in equilibrium with the perfect crystal. A strongly bound one soon fills its sites, and then gains less. Another defect may carry more.", "easiest_direction_less_the_perfect_crystal_eV": {"r²SCAN": -0.44, "HSE06": -0.64, "DD-PBE0": -0.53, "PBEsol": -0.5}, "agreement": "The methods agree on the sign. In r²SCAN, HSE06, DD-PBE0 and PBEsol that flux has a lower activation energy along the boundary. They span 0.20 eV, or 31% of the largest."}, "log10_rates": {"about": "The common logarithm of (kT/h) exp(−E/kT), per second, with that migration barrier as E. The prefactor is assumed, and entropies and correlation are left out, so it may be off by a few powers of ten. It's for a defect that is already there.", "at_400_C": {"easiest direction": {"r²SCAN": 4.5, "HSE06": 5.6, "DD-PBE0": 6.0, "PBEsol": 7.5, "spread": 3.0}, "perfect crystal": {"r²SCAN": 8.2, "HSE06": 7.6, "DD-PBE0": 8.5, "PBEsol": 9.8, "spread": 2.2}}, "at_1000_C": {"easiest direction": {"r²SCAN": 8.9, "HSE06": 9.4, "DD-PBE0": 9.6, "PBEsol": 10.5, "spread": 1.6}, "perfect crystal": {"r²SCAN": 10.8, "HSE06": 10.5, "DD-PBE0": 11.0, "PBEsol": 11.6, "spread": 1.1}}}}, "structures": {"of": "C as an interstitial, or on a site beside an interstitial Si atom, at the boundary, relaxed in r²SCAN", "cell_A": [[5.4442, 8.6081, 0.0], [-5.4442, 8.6081, 0.0], [0.0, 0.0, 31.271]], "boundary_at_z_A": 15.64, "symbols": "Si Si Si Si Si Si Si Si Si Si Si Si Si Si Si Si Si Si Si Si Si Si Si Si Si Si Si Si Si Si Si Si Si Si Si Si Si Si Si Si Si Si Si Si Si Si Si Si Si Si Si Si Si Si Si Si Si Si Si Si Si Si Si Si Si Si Si Si Si Si Si Si Si Si Si Si Si Si Si Si Si Si Si Si Si Si Si Si Si Si Si Si Si Si Si Si Si Si Si Si Si Si Si Si Si Si Si Si Si Si Si Si Si Si Si Si Si Si Si Si Si Si Si Si Si Si Si Si Si Si Si Si Si Si Si Si Si Si Si Si Si Si Si Si C", "lowest_form_A": [[4.72, 3.43, 0.38], [2.91, 1.88, 0.91], [3.71, 5.47, 0.99], [5.14, 7.25, 1.69], [1.07, 3.03, 1.89], [4.37, 7.33, 29.38], [0.31, 2.94, 29.58], [1.74, 1.17, 30.28], [2.53, 6.18, 30.36], [0.73, 7.73, 30.89], [4.72, 12.04, 0.38], [2.91, 10.48, 0.91], [3.71, 14.08, 0.99], [5.14, 15.86, 1.69], [1.07, 11.63, 1.89], [4.37, 15.94, 29.38], [0.31, 11.55, 29.58], [1.74, 9.77, 30.28], [2.53, 14.79, 30.36], [0.73, 16.34, 30.89], [3.83, 0.44, 2.55], [2.34, 4.79, 2.74], [1.02, 6.54, 3.51], [5.17, 2.1, 3.57], [2.41, 8.24, 4.31], [3.78, 3.87, 4.36], [5.1, 5.64, 5.2], [1.08, 1.31, 5.28], [3.74, 7.36, 6.07], [2.42, 3.06, 6.1], [1.04, 4.79, 6.93], [5.12, 0.46, 6.97], [2.38, 6.51, 7.82], [3.77, 2.2, 7.81], [5.12, 3.96, 8.64], [1.02, 8.22, 8.71], [2.36, 1.35, 9.49], [3.74, 5.65, 9.56], [1.06, 3.11, 10.37], [5.08, 7.38, 10.42], [3.66, 0.5, 11.23], [2.4, 4.8, 11.34], [5.02, 2.27, 11.96], [1.03, 6.54, 12.15], [2.36, 8.29, 12.97], [3.78, 3.94, 13.09], [0.97, 1.35, 13.84], [5.16, 5.68, 13.95], [3.76, 7.5, 14.71], [2.89, 2.47, 14.73], [4.69, 0.92, 15.27], [0.77, 5.13, 16.01], [2.63, 6.62, 16.55], [1.77, 3.1, 16.67], [0.45, 1.27, 17.45], [4.51, 5.4, 17.46], [1.69, 8.05, 18.21], [3.16, 3.76, 18.4], [4.46, 1.99, 19.18], [0.32, 6.43, 19.24], [3.07, 0.29, 20.01], [1.72, 4.68, 20.03], [0.38, 2.94, 20.91], [4.39, 7.24, 20.91], [1.72, 1.2, 21.74], [3.05, 5.53, 21.77], [4.42, 3.8, 22.58], [0.33, 8.14, 22.64], [3.06, 2.1, 23.48], [1.68, 6.4, 23.48], [0.32, 4.67, 24.32], [4.42, 0.4, 24.36], [3.03, 7.29, 25.18], [1.7, 2.98, 25.21], [4.37, 5.55, 25.99], [0.33, 1.26, 26.06], [1.68, 8.12, 26.91], [3.02, 3.89, 26.96], [0.26, 6.37, 27.71], [4.43, 2.2, 27.76], [3.1, 0.47, 28.53], [1.63, 4.72, 28.72], [3.82, 9.04, 2.56], [2.34, 13.4, 2.74], [1.02, 15.15, 3.51], [5.17, 10.71, 3.57], [2.42, 16.86, 4.3], [3.77, 12.48, 4.37], [5.11, 14.24, 5.21], [1.08, 9.92, 5.29], [3.75, 15.98, 6.04], [2.42, 11.68, 6.11], [1.03, 13.41, 6.92], [5.11, 9.06, 6.95], [2.38, 15.15, 7.76], [3.78, 10.81, 7.82], [5.13, 12.56, 8.66], [1.0, 16.83, 8.68], [2.4, 9.95, 9.52], [3.75, 14.3, 9.47], [1.04, 11.7, 10.32], [5.08, 16.0, 10.43], [3.75, 9.14, 11.27], [2.39, 13.44, 11.17], [5.15, 10.88, 12.09], [0.99, 15.07, 12.11], [2.27, 16.82, 12.93], [3.83, 12.7, 12.86], [0.88, 10.01, 13.64], [5.16, 14.35, 13.94], [3.7, 16.09, 14.65], [2.44, 11.58, 14.33], [4.69, 9.54, 15.49], [0.95, 13.56, 15.91], [2.6, 15.25, 16.54], [2.06, 11.34, 16.8], [0.34, 9.83, 17.37], [4.44, 14.14, 17.53], [1.71, 16.67, 18.24], [3.2, 12.42, 18.48], [4.5, 10.62, 19.21], [0.31, 15.02, 19.19], [3.05, 8.93, 19.97], [1.7, 13.3, 20.06], [0.35, 11.53, 20.87], [4.41, 15.85, 20.96], [1.72, 9.82, 21.73], [3.04, 14.13, 21.79], [4.43, 12.41, 22.6], [0.32, 16.74, 22.61], [3.06, 10.71, 23.47], [1.67, 15.01, 23.48], [0.32, 13.27, 24.32], [4.41, 9.0, 24.34], [3.02, 15.9, 25.18], [1.7, 11.58, 25.21], [4.37, 14.16, 26.0], [0.34, 9.88, 26.07], [1.67, 16.73, 26.91], [3.02, 12.5, 26.96], [0.27, 14.98, 27.71], [4.43, 10.81, 27.76], [3.1, 9.08, 28.53], [1.63, 13.33, 28.72], [3.31, 10.72, 15.63]], "top_of_the_easiest_route_A": [[4.72, 3.43, 0.38], [2.91, 1.88, 0.91], [3.71, 5.47, 0.99], [5.14, 7.25, 1.69], [1.07, 3.03, 1.89], [4.37, 7.33, 29.38], [0.31, 2.94, 29.58], [1.74, 1.17, 30.28], [2.53, 6.18, 30.36], [0.73, 7.73, 30.89], [4.72, 12.04, 0.38], [2.91, 10.48, 0.91], [3.71, 14.08, 0.99], [5.14, 15.86, 1.69], [1.07, 11.63, 1.89], [4.37, 15.94, 29.38], [0.31, 11.55, 29.58], [1.74, 9.77, 30.28], [2.53, 14.79, 30.36], [0.73, 16.34, 30.89], [3.82, 0.42, 2.55], [2.34, 4.78, 2.74], [1.01, 6.52, 3.51], [5.17, 2.08, 3.56], [2.42, 8.21, 4.31], [3.76, 3.83, 4.36], [5.09, 5.59, 5.2], [1.07, 1.27, 5.28], [3.73, 7.31, 6.07], [2.41, 3.01, 6.1], [1.02, 4.73, 6.92], [5.12, 0.39, 6.95], [2.36, 6.44, 7.81], [3.77, 2.12, 7.8], [5.11, 3.88, 8.64], [0.98, 8.13, 8.69], [2.4, 1.25, 9.5], [3.72, 5.56, 9.54], [1.07, 2.99, 10.3], [5.08, 7.28, 10.4], [3.68, 0.45, 11.3], [2.38, 4.66, 11.29], [5.12, 2.21, 12.06], [0.9, 6.31, 12.06], [2.19, 8.08, 12.73], [3.73, 3.84, 13.09], [0.75, 1.18, 13.78], [5.1, 5.66, 13.94], [3.7, 7.58, 14.39], [2.74, 2.35, 14.71], [4.66, 0.86, 15.24], [0.78, 5.34, 15.98], [2.76, 6.9, 16.48], [1.79, 3.3, 16.61], [0.55, 1.6, 17.66], [4.48, 5.62, 17.5], [1.69, 8.2, 18.18], [3.19, 3.89, 18.37], [4.49, 2.12, 19.12], [0.33, 6.53, 19.2], [3.13, 0.42, 20.0], [1.73, 4.78, 20.01], [0.39, 3.08, 20.96], [4.4, 7.34, 20.93], [1.74, 1.31, 21.73], [3.06, 5.61, 21.76], [4.43, 3.87, 22.56], [0.35, 8.22, 22.64], [3.08, 2.17, 23.47], [1.69, 6.47, 23.47], [0.33, 4.75, 24.35], [4.42, 0.46, 24.35], [3.05, 7.34, 25.17], [1.71, 3.03, 25.21], [4.38, 5.59, 25.98], [0.35, 1.31, 26.06], [1.68, 8.16, 26.91], [3.04, 3.93, 26.96], [0.28, 6.4, 27.72], [4.43, 2.22, 27.76], [3.11, 0.48, 28.53], [1.63, 4.73, 28.72], [3.82, 9.03, 2.55], [2.34, 13.39, 2.74], [1.0, 15.12, 3.51], [5.17, 10.69, 3.56], [2.41, 16.82, 4.31], [3.77, 12.44, 4.35], [5.1, 14.2, 5.2], [1.07, 9.87, 5.28], [3.73, 15.91, 6.06], [2.41, 11.62, 6.09], [1.01, 13.34, 6.91], [5.12, 9.0, 6.96], [2.36, 15.04, 7.79], [3.76, 10.75, 7.79], [5.11, 12.49, 8.64], [1.01, 16.74, 8.68], [2.37, 9.87, 9.46], [3.7, 14.16, 9.54], [1.03, 11.6, 10.33], [5.01, 15.9, 10.4], [3.71, 9.04, 11.19], [2.39, 13.25, 11.3], [5.12, 10.79, 11.98], [0.97, 14.94, 12.1], [2.2, 16.73, 12.93], [3.8, 12.41, 13.05], [1.02, 9.84, 13.71], [5.07, 14.24, 13.93], [3.66, 16.04, 14.63], [3.05, 10.76, 14.61], [4.72, 8.77, 16.46], [0.82, 13.75, 15.98], [2.55, 15.36, 16.57], [1.89, 11.65, 16.54], [0.36, 9.96, 17.29], [4.43, 14.23, 17.51], [1.72, 16.83, 18.27], [3.16, 12.45, 18.35], [4.46, 10.78, 19.32], [0.33, 15.16, 19.22], [3.06, 9.02, 19.98], [1.73, 13.39, 19.99], [0.38, 11.64, 20.84], [4.45, 15.95, 20.95], [1.72, 9.92, 21.73], [3.07, 14.22, 21.75], [4.43, 12.51, 22.64], [0.34, 16.83, 22.61], [3.07, 10.78, 23.47], [1.68, 15.08, 23.45], [0.33, 13.34, 24.3], [4.43, 9.07, 24.34], [3.03, 15.95, 25.16], [1.7, 11.64, 25.2], [4.37, 14.22, 26.01], [0.35, 9.92, 26.07], [1.68, 16.76, 26.9], [3.03, 12.54, 26.96], [0.28, 15.0, 27.71], [4.43, 10.83, 27.76], [3.11, 9.09, 28.54], [1.62, 13.34, 28.72], [4.5, 9.34, 14.7]]}, "run_times": ["search for forms and paths on the learned potential PET-MAD (145 atoms): 8,625 s on 16 vCPUs (AMD EPYC 9755).", "r²SCAN relaxations of forms, paths and saddles in the DFT code, 11 runs (145 atoms): 8 to 161 s each on one H100.", "search for forms and paths on the learned potential PET-MAD, 10 runs (145 to 217 atoms): 2 to 5,572 s each on 8 vCPUs (AMD EPYC 9755).", "force constants on the learned potential PET-MAD, from which DFT's optimiser starts, 5 runs (145 atoms): 52 to 255 s each on 8 vCPUs (AMD EPYC 9755).", "r²SCAN single point, with a search for lower electronic states, in the DFT code, 12 runs (144 to 145 atoms): 320 to 2,007 s each on 8 vCPUs (AMD EPYC, AMD EPYC 9755).", "HSE06 stresses of the perfect crystal, for its lattice, in the DFT code (2 atoms): 7 s on 16 vCPUs (AMD EPYC).", "HSE06 single point, with a search for lower electronic states, in the DFT code, 7 runs (145 to 217 atoms): 25 to 167 s each on one H100.", "r²SCAN electronic permittivity of the perfect crystal (2 atoms): 3 s on 16 vCPUs (AMD EPYC).", "DD-PBE0 stresses of the perfect crystal, for its lattice, in the DFT code (2 atoms): 12 s on 16 vCPUs (AMD EPYC).", "DD-PBE0 single point, with a search for lower electronic states, in the DFT code, 6 runs (145 to 217 atoms): 26 to 35 s each on one H100.", "PBEsol stresses of the perfect crystal, for its lattice, in the DFT code (2 atoms): 3 s on 16 vCPUs (AMD EPYC).", "PBEsol single point, with a search for lower electronic states, in the DFT code, 5 runs (144 to 145 atoms): 154 to 446 s each on 8 vCPUs (AMD EPYC, AMD EPYC 9755).", "HSE06 single point, with a search for lower electronic states, in the DFT code (144 atoms): 24 s on one H200.", "DD-PBE0 single point, with a search for lower electronic states, in the DFT code, 2 runs (144 to 216 atoms): 23 to 41 s each on one H200.", "r²SCAN band edges of the perfect crystal (2 atoms): 3 s on 16 vCPUs (AMD EPYC).", "HSE06 band edges of the perfect crystal (2 atoms): 5 s on 16 vCPUs (AMD EPYC).", "DD-PBE0 band edges of the perfect crystal (2 atoms): 5 s on 16 vCPUs (AMD EPYC).", "PBEsol band edges of the perfect crystal (2 atoms): 4 s on 16 vCPUs (AMD EPYC).", "r²SCAN relaxations of forms, paths and saddles in the DFT code, 2 runs (217 atoms): 594 to 659 s each on 8 vCPUs (AMD EPYC 9755).", "r²SCAN single point, with a search for lower electronic states, in the DFT code, 2 runs (217 atoms): 15 to 17 s each on one H100.", "PBEsol single point, with a search for lower electronic states, in the DFT code, 3 runs (216 to 217 atoms): 12 to 13 s each on one H100.", "r²SCAN single point, with a search for lower electronic states, in the DFT code (216 atoms): 206 s on 16 vCPUs (AMD EPYC)."]}